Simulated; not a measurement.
{"formula": "Er(OH)2Cl", "space_group": "P2_1/m", "property": "electric field gradients and quadrupole couplings", "method": {"name": "r²SCAN+rVV10", "program": "our DFT code", "known_error": "In our tests on 74 crystals, 83 quadrupole couplings of various elements lay typically 10% from the measured ones, and within 25% four times in five, though small ones can be far off."}, "notes": ["The gradients are for atoms at rest. Vzz is the tensor's principal value of largest size. A coupling is the size of eQVzz/h, for the isotope's tabulated quadrupole moment Q (Stone, IAEA, INDC(NDS)-0833, 2021). A site's number counts its element's sites in the structure's order.", "Our tests had no ²H. Where water or a CH₃, NH₃ or NH₄ group turns, a measured coupling is an average, and can be far smaller.", "Any hyperfine field from the 4f moments of Er is left out.", "The remaining notes are on the crystal's structure and ground state.", "Er is calculated as trivalent, with its 4f electrons held in the core, so their moment and levels are left out. Its PAW file is pslibrary's, regenerated with an added f projector that was set by agreement with VASP.", "The gap in r²SCAN+rVV10 is usually too narrow, but the 4f levels that are left out, above all Pr's and Tb's, can really lie inside a wide gap, and make the real one narrower still."], "values": {"sites": {"Er": {"Vzz_1e21_V_per_m2": null}, "O1": {"Vzz_1e21_V_per_m2": 11.3, "asymmetry": 0.01, "isotope": "17O", "quadrupole_coupling_size_MHz": 6.98, "highest_NQR_line_MHz": 2.09}, "O2": {"Vzz_1e21_V_per_m2": 11.7, "asymmetry": 0.01, "isotope": "17O", "quadrupole_coupling_size_MHz": 7.23, "highest_NQR_line_MHz": 2.17}, "H1": {"Vzz_1e21_V_per_m2": 4.11, "asymmetry": 0.01, "isotope": "2H", "quadrupole_coupling_size_MHz": 0.284, "highest_NQR_line_MHz": 0.214}, "H2": {"Vzz_1e21_V_per_m2": 4.14, "asymmetry": 0.01, "isotope": "2H", "quadrupole_coupling_size_MHz": 0.286, "highest_NQR_line_MHz": 0.215}, "Cl": {"Vzz_1e21_V_per_m2": -4.98, "asymmetry": 0.52, "Vzz_axis": "at 74° to the line to its nearest atom, an H", "isotope": "35Cl", "quadrupole_coupling_size_MHz": 9.83, "highest_NQR_line_MHz": 5.13}}}, "structure": {"cell": {"a": 6.113, "b": 3.544, "c": 6.541, "beta": 106.14}, "sites": [["Er", "2e", 0.2162, 0.25, 0.3892], ["O", "2e", 0.0476, 0.25, 0.6609], ["O", "2e", 0.6044, 0.25, 0.4085], ["H", "2e", 0.1425, 0.25, 0.8067], ["H", "2e", 0.6247, 0.25, 0.2668], ["Cl", "2e", 0.7298, 0.25, 0.9275]], "relaxed_in": "r²SCAN+rVV10", "starting_structure": "a measured one from the Crystallography Open Database"}, "ground_state": {"method": "r²SCAN+rVV10", "program": "our DFT code", "energy_above_hull_meV_per_atom": 0, "magnetic_order_without_4f_moments": "none"}, "notes_on_the_results": {"notes": ["In 10²¹ V/m², Vzz comes out as +16.6 (asymmetry 0.06) at Er. That isn't given as a value, since the 4f electrons are frozen as a round shell, which leaves out their own gradient.", "By Löwdin's projections, Cl's p orbital along the axis of Vzz holds 1.90 electrons, and the two across it 1.81 each on average. These counts move charge from anions to cations, so they compare only between sites with like neighbours, and to about 0.03 electron. In our tests an imbalance of under 0.2 electron followed the gradient poorly."]}, "run_times": {"this_property": ["Our DFT code, r²SCAN+rVV10 single point with electric field gradients (12 atoms, 280 k-points): 7 s on 16 vCPUs (AMD EPYC).", "Our DFT code, r²SCAN+rVV10 single point (12 atoms, 280 k-points): 9 s on 16 vCPUs (AMD EPYC).", "Together these used 4.3 vCPU-minutes."]}}